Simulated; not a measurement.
{"formula": "CuI", "space_group": "F-43m", "property": "a first look at the mean thermal expansion and, from orthorhombic up, each axis's", "method": {"name": "quasi-harmonic phonons in a learned potential, starting from the crystal as relaxed in r²SCAN+rVV10", "program": "the learned potential PET-MAD", "settings": {"potential": "PET-MAD"}, "run_in": "PET-MAD", "by_quantity": ["bulk modulus: PET-MAD, Reuss's bound at 300 K, on a structure that the potential relaxed and DFT didn't", "Grüneisen parameter, linear thermal expansion: PET-MAD, quasi-harmonic to first order, on a structure that the potential relaxed and DFT didn't, at 300 K", "heat capacity: PET-MAD, quasi-harmonic to first order, at constant pressure, on a structure that the potential relaxed and DFT didn't, at 300 K", "mean linear thermal expansion: PET-MAD, quasi-harmonic to first order, on a structure that the potential relaxed and DFT didn't"], "in_general": "The potential, not DFT, relaxes the crystal, whose phonons are calculated with it pulled and pushed. Grüneisen's relation gives the expansion, at the volume of 0 K. A potential's phonons can change erratically with strain. Which axis expands most is often wrong. The potential gives the forces and stresses. Our own scripts relax the crystal and take its compliance and force constants by finite differences, phonopy interpolates those, and the scripts sum over the modes.", "caveats": ["This first-order formula was chosen here over the full quasi-harmonic one because it matched measured expansions better, and this crystal may have been among those compared."]}, "values": {"mean_linear_thermal_expansion_at_300_K_by_a_learned_potential_in_10⁻⁶/K": 16.9, "mean_linear_thermal_expansion_from_300_to_1000_K_by_a_learned_potential_in_10⁻⁶/K": 17.4, "mean_Grüneisen_parameter_at_300_K_by_a_learned_potential": 1.57, "thermal_pressure_coefficient_at_300_K_by_a_learned_potential_in_MPa/K": 2.32, "Reuss_bulk_modulus_at_300_K_by_a_learned_potential_in_GPa": "43.0 (and 47.2 at 0 K without vibrations)", "heat_capacity_at_constant_pressure_at_300_K_by_a_learned_potential_in_J/(K·mol_of_atoms)": 24.9, "thermal_expansion_along_a_at_300_K_by_a_learned_potential_in_10⁻⁶/K": 16.9, "thermal_expansion_along_b_at_300_K_by_a_learned_potential_in_10⁻⁶/K": 16.9, "thermal_expansion_along_c_at_300_K_by_a_learned_potential_in_10⁻⁶/K": 16.9}, "structure": {"cell": {"a": 5.981}, "sites": [["Cu", "4a", 0, 0, 0], ["I", "4c", 0.25, 0.25, 0.25]], "relaxed_in": "r²SCAN+rVV10", "starting_structure": "a measured one from the Crystallography Open Database"}, "notes_on_the_results": {"notes": ["Thermal expansion, quasi-harmonic to first order, in the learned potential PET-MAD, which learned r²SCAN. The potential itself relaxed the crystal, to 27.15 Å³ per atom, and every value here is for that structure, which DFT didn't relax. The phonons are on a dense mesh, with the crystal pulled and pushed a little. It leaves out electrons, spins, defects, melting and other changes of phase, and any anharmonicity beyond the modes' shift with strain.", "At 300 K the mean linear coefficient is 16.9 × 10⁻⁶/K. The mean coefficient is 12.5 at 100 K, 16.1 at 200 K, 17.2 at 400 K, 17.3 at 500 K, 17.5 at 700 K and 17.5 at 1000 K, and averages 17.4 from 300 to 1000 K. The modes and the stiffness are kept as at 0 K, so a real crystal's coefficient usually rises further when hot.", "At 300 K the coefficient is the mean Grüneisen parameter, 1.57, times the heat capacity, 1.48 J/(K cm³), over three times the bulk modulus, 45.8 GPa by Reuss's bound, all at the volume that zero-point motion gives at 0 K. The first two multiply to the thermal pressure coefficient, by which the pressure rises at fixed volume: 2.32 MPa/K.", "The lowest third of the modes, at 49 cm⁻¹ on average and with 55% of their kinetic energy on I, have a Grüneisen parameter of −0.11, and add −0.4 × 10⁻⁶/K to the mean coefficient. For the middle third (122 cm⁻¹, 53% on Cu) those are 2.17 and 7.7, and for the highest (151 cm⁻¹, 52% on Cu) 2.71 and 9.6.", "Zero-point motion changes the static crystal's volume by +0.54%, and warming to 300 K by a further +1.11%. That takes the bulk modulus from the static crystal's 47.2 GPa to 43.0. The heat capacity at 300 K is 24.3 J/(K·mol of atoms) at constant volume, and 24.9 at constant pressure."]}, "run_times": {"this_calculation": ["The learned potential PET-MAD, relaxation (2 atoms): 13 s on 4 vCPUs (AMD EPYC).", "The learned potential PET-MAD, relaxation, and quasi-harmonic phonons in supercells (2-atom unit cell): 28 s on 4 vCPUs (AMD EPYC).", "Together these used 2.7 vCPU-minutes."]}}